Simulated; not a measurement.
{"formula": "Li4WO5", "space_group": "P-1", "property": "point defect", "of": {"defect": "V on Li's site", "site": ["Li", "2i", 0.0703, 0.1929, 0.6977]}, "method": {"name": "r²SCAN supercell at one k-point, searched from several starting structures in PBEsol, corrected for its size, and set against HSE06's band edges", "program": "VASP 6.6.1, with our DFT code for the band edges and the permittivity, and pydefect 0.10.1 for the correction", "known_error": "Twenty-nine levels of Ti to Cu, nearly all in tetrahedral semiconductors, were 0.2 eV from measured ones on average, but both in gaps of over 3.5 eV were 0.8 too high; formation energies were 0.5 eV off for Schottky and Frenkel pairs, nearly all in halides, and a like calculation of neutral oxygen vacancies was 0.8 eV off."}, "notes": ["The remaining notes are on the crystal's structure and ground state.", "In a wide-gap oxide of Ti, V, Nb, Ta, Mo or W, the gap in r²SCAN is typically 0 to 15% below the measured edge of absorption, by our tests."], "caution": "The crystal's structure or ground state is in some doubt; see the notes after the results.", "values": {"host_band_gap_eV": 5.06, "stable_charges": [4, 3, 2, 1, -1, -2, -3], "further_charges_may_be_stable": true, "transition_levels": [{"charges": "+4/+3", "above_valence_band_eV": 2.14, "below_conduction_band_eV": 2.92}, {"charges": "+3/+2", "above_valence_band_eV": 2.49, "below_conduction_band_eV": 2.57}, {"charges": "+2/+1", "above_valence_band_eV": 3.4, "below_conduction_band_eV": 1.66}, {"charges": "+1/-1", "above_valence_band_eV": 4.08, "below_conduction_band_eV": 0.98}, {"charges": "-1/-2", "above_valence_band_eV": 4.58, "below_conduction_band_eV": 0.48}, {"charges": "-2/-3", "above_valence_band_eV": 4.83, "below_conduction_band_eV": 0.23}], "formation_energy_with_fermi_level_at_valence_band_top_eV": {"+4": -11.11, "+3": -8.97, "+2": -6.47, "+1": -3.08, "0": 1.02, "-1": 5.08, "-2": 9.65, "-3": 14.48, "-4": 20.06}, "formation_energy_with_fermi_level_in_mid_gap_eV": -1.42, "growth_for_these_energies": {"favours_the_defect": "most", "chemical_potentials_from_elements_at_0_K_eV": {"V": -1.73, "Li": -1.83}, "in_equilibrium_with": ["elemental W", "solid Li₂WO₄ from the Materials Project", "solid LiVO₂ from the Materials Project"]}, "unpaired_electrons": {"+4": 0, "+3": 1, "+2": 2, "+1": 3, "-1": 3, "-2": 2, "-3": null}, "capture_of_a_carrier": {"charge_before": 3, "captures": "electron", "zero_phonon_line_eV": 2.57, "relaxation_energy_eV": 1.08, "mean_phonon_energy_meV": 70, "huang_rhys_factor": 15.4, "classical_barrier_to_nonradiative_capture_eV": 0.52, "emission_peak_if_radiative_eV": 1.49, "emission_width_at_300_K_eV": 0.69}}, "structure": {"cell": {"a": 5.059, "b": 5.094, "c": 7.703, "alpha": 108.5, "beta": 101.8, "gamma": 101.29}, "sites": [["Li", "1a", 0, 0, 0], ["Li", "1f", 0.5, 0, 0.5], ["Li", "2i", 0.0703, 0.1929, 0.6977], ["Li", "2i", 0.1945, 0.3846, 0.3893], ["Li", "2i", 0.2788, 0.5965, 0.0982], ["W", "2i", 0.3917, 0.7795, 0.7821], ["O", "2i", 0.0737, 0.6094, 0.8451], ["O", "2i", 0.1663, 0.8118, 0.5722], ["O", "2i", 0.2779, 0.0107, 0.249], ["O", "2i", 0.3684, 0.1752, 0.9583], ["O", "2i", 0.4494, 0.4313, 0.664]], "relaxed_in": "r²SCAN", "starting_structure": "a calculated one from the Open Quantum Materials Database"}, "ground_state": {"method": "r²SCAN", "program": "our DFT code", "energy_above_hull_meV_per_atom": 0, "magnetic_order": "none"}, "notes_on_the_results": {"notes": ["Charges from +4 to −4 were calculated, in a supercell of 100 atoms whose images lie 10.1 Å apart. There, at one mean-value k-point, away from Γ, VASP relaxed 55 defect structures with PBEsol, and then, with r²SCAN, the best at each charge that the defect held. A relaxation stops, often at its first step in the second functional, once it is predicted to gain under 4 meV more in the first or 8 meV in the second, and that gain is counted. One that runs out of steps may have up to 50 meV left. The size correction (after Kumagai and Oba) uses a static permittivity of 15 to 23 by axis. Of three sites it is on the one that is lowest at a charge of +4, by 0.35 and 0.57 eV in PBEsol. Its other charges were started only there, and on another site its levels may differ. Of the five sites that Li has, only three were calculated.", "Aligned by the mean electrostatic potential, HSE06's valence-band top lies 0.77 eV below r²SCAN's, and its conduction-band bottom 0.41 eV above r²SCAN's, whose gap is 3.87 eV with the supercell's settings. These values leave out spin–orbit coupling, which narrows the ground state's gap by 0.07 eV. Unless it is said below, a deep level stays put while those edges move, so its depth changes by that edge's shift.", "The level (+1/−1) takes more than one electron at once, but there the charge 0 lies 0.02 eV higher, so near that a negative U isn't shown.", "At a charge of +4, it has 6 O at 1.73 to 2.46 Å, where Li had 6 O at 2.05 to 2.29 Å. At a charge of +3, with one unpaired electron and 87% of the atoms' spin on one V, it has 6 O at 1.75 to 2.12 Å, where Li had 6 O at 2.05 to 2.29 Å. At a charge of +2, with two unpaired electrons and 90% of the atoms' spin on one V, it has 6 O at 1.95 to 2.15 Å, where Li had 6 O at 2.05 to 2.29 Å. At a charge of +1, with three unpaired electrons and 81% of the atoms' spin on one V, it has 6 O at 2.05 to 2.17 Å, where Li had 6 O at 2.05 to 2.29 Å. At a charge of −1, with three unpaired electrons and 76% of the atoms' spin on one V, it has 6 O at 2.05 to 2.08 Å, where Li had 6 O at 2.05 to 2.29 Å.", "At a charge of +3 the defect can capture an electron from the conduction-band bottom, which frees 2.57 eV. The atoms then move, by 2.1 amu^½ Å in mass-weighted distance, and give 1.08 eV to phonons, so the emission peaks at 1.49 eV. Of that relaxation, 0.39 eV is the correction for the cell's size, mostly for the ions' polarisation beyond it. The motion and its forces are only those within the cell. By the forces that set off that motion, the phonons' mean energy is 70 meV, and so the Huang–Rhys factor is 15. That makes the band 0.64 eV wide at half its height in the cold, and 0.69 eV at 300 K. The two states' parabolas cross 0.52 eV up, which is the classical barrier to capture without light. Any error in HSE06's gap passes into these energies. Stiff modes rule the phonons' mean energy, so the Huang–Rhys factor is a lower bound. This isn't the light of a transition within V's own d or f shells, which wasn't calculated. The electron is taken from its band's edge, though by this method it first traps itself in this crystal, by 0.86 eV, which would lower the zero-phonon line by as much. In our tests in GaN, this method's emission peaks were 0.15 to 0.9 eV too low.", "Where V has a partly filled d or f shell, its levels are less sure, since r²SCAN misplaces such a shell. The spin isn't settled, since with three unpaired electrons the charge of −3 lies only about 0.08 eV higher than with one. At a charge of −4 a state with two unpaired electrons lay lowest in PBEsol, but had some of its charge in a band. So the one that was kept, with no unpaired electrons, may be an excited state, and that charge more stable than it seems. That near the conduction-band bottom, and at so high a charge, (−2/−3) may not lie in the gap at all, given the error of the correction for the cell's size.", "O₂ is taken as no richer than at 1000 K and 1 bar, and all else is at 0 K. With the Fermi level less than 3.24 eV above the valence-band top, or less than 0.23 eV below the conduction-band bottom, its energy is below zero, so it would form until it had pushed the Fermi level back.", "At a charge of −4, where it isn't stable, the last carriers may be the band's own, which only so small a cell holds near the defect. The size correction reaches 1.7 eV, so the energy at a charge of +4 is less sure. The level (−2/−3) lies inside r²SCAN's own conduction band, and would leave the gap if it moved with that edge to HSE06's. By this method, the last electron at a charge of −2 and −3 is bound hardly more deeply, if at all, than one that traps itself in the perfect crystal, which gains 0.86 eV with its self-interaction avoided. So it may belong or pass to the host, and those charges may not be stable. Its structure at a charge of −2 and −3 isn't described here, and may differ by bonds that are broken or made. Only the nearest neighbours are listed, so longer bonds may be left out. In such a compound of W, HSE06's gap may be too wide as well as too narrow, and the levels' depths err with it. The edges' error also passes into the formation energies of charged states, and of those with a shallow or localised carrier.", "The remaining notes are on the crystal's structure and ground state.", "Learned potentials relaxed some other structures of this formula and put them higher, and DFT didn't calculate them, so one may still be lower."]}, "run_times": {"this_property": ["Our DFT code, r²SCAN single point (20 atoms, 72 k-points): 14 s on 4 vCPUs (AMD EPYC).", "Our DFT code, HSE06 single point with band energies (20 atoms, 40 k-points, bands at 7 k-points): 95 s on 16 vCPUs (AMD EPYC).", "Our DFT code, r²SCAN single point with band energies (20 atoms, 120 k-points, bands at 4 k-points): 5 s on 16 vCPUs (AMD EPYC).", "Our DFT code, r²SCAN DFPT Γ-point phonons, permittivity and Born charges with their ground state (20 atoms, 72 k-points, further k-points of its own for the field's response): 46 s on 16 vCPUs (AMD EPYC).", "pydefect, finite-size charge corrections, 59 runs: 2 to 3 s each on 4 vCPUs, summing to 2.0 min.", "Its runs, timed or not, include those on the perfect crystal, and any on an element, but not those behind its hull of competing phases."]}}